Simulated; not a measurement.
{"formula": "Ca2Ag3Cl8", "space_group": "C2/m", "property": "magnetic ground state among collinear orders", "method": {"name": "r²SCAN+rVV10", "program": "dft", "known_error": "On insulators without a U in our tests, it told rightly whether a magnet has a net moment or is an antiferromagnet in 124 of 135, missed measured ordered moments by 0.4 μB on average, and gave an order to 9 of 22 that really have none. Its competing phases and elements may have used any of our builds. Put on one zero, their energies agreed within 0.13 meV per atom in nine of ten, but about one magnetic run in fifty ended in another state."}, "notes": ["The moments are spins alone, and a site's is that within a sphere whose radius is about 0.4 of its atom's shortest bond.", "A label such as Ag2 counts that element's sites, in the structure's order."], "caution": "Some of these results are doubtful; see the notes after them.", "structure": {"cell": {"a": 12.774, "b": 7.885, "c": 6.508, "beta": 94.02}, "sites": [["Ag", "2a", 0, 0, 0], ["Ag", "4h", 0, 0.2468, 0.5], ["Ca", "4i", 0.2667, 0, -0.0003], ["Cl", "4i", 0.1145, 0, 0.6598], ["Cl", "4i", 0.3937, 0, 0.3478], ["Cl", "8j", 0.1381, 0.2342, 0.1644]], "relaxed_in": "r²SCAN+rVV10", "starting_structure": "a calculated one from the Alexandria database"}, "values": {"magnetic_order": "antiferromagnetic", "kind_of_order_is_decided_in_this_method": true, "net_moment_μB_per_formula_unit": 0.0, "site_moments_μB": {"Ag2": [0.19, -0.19], "Cl2": [0.11, -0.11]}, "list_of_orders": [{"order": "the ground state's order (spins opposed in all of the Ag2–Ag2 pairs at 3.89 Å, none at 3.99 Å, half at 6.39 Å and none at 6.51 Å)", "energy_meV_per_magnetic_atom": -5.8}, {"order": "parallel spins", "energy_meV_per_magnetic_atom": 0}, {"order": "spins opposed in none of the Ag2–Ag2 pairs at 3.89 Å, none at 3.99 Å, none at 6.39 Å and all at 6.51 Å", "energy_meV_per_magnetic_atom": 0.9}, {"order": "spins opposed in none of the Ag2–Ag2 pairs at 3.89 Å, none at 3.99 Å, all at 6.39 Å and none at 6.51 Å", "energy_meV_per_magnetic_atom": 1.0}]}, "ground_state": {"method": "r²SCAN+rVV10", "program": "dft", "energy_above_hull_meV_per_atom": 61}, "notes_on_the_results": {"notes": ["By their coarse meshes of k-points, the list's energies can be several meV off.", "Spins are opposed in all of the Ag2–Ag2 pairs at 3.89 Å and in none at 3.99 Å. The spins form (110) layers 3.4 Å apart, two up and two down.", "This is the lowest state found from 11 collinear starts. The list's distances and energies, per magnetic atom, are from rougher runs with fewer k-points, on the structure relaxed from parallel spins. With the full k-points, and relaxed only where that promised a gain, this state lies 6.6 meV per magnetic atom below parallel spins. Relaxing this order promised next to no gain, so its structure is the one to which the parallel start relaxed. The list leaves out further states, from +8.8 up. The atoms that count as magnetic here are 2/3 of the Ag.", "In r²SCAN+rVV10, a gap as narrow as this crystal's is often half the real one, or less."]}}